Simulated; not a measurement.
{"formula": "Li(H2SeO3)(HSeO3)", "space_group": "Pc", "property": "the gap and the moments in a hybrid functional", "method": {"name": "a hybrid functional, starting from the crystal as relaxed in r²SCAN", "program": "dft", "settings": {"hybrid": "r2SCANh"}, "run_in": "r²SCANh", "as_run": ["The DFT code calculated the crystal as relaxed in r²SCAN, with no atom moved, in r²SCANh, which has 10% exact exchange at every range, with the rest of exchange and correlation from r²SCAN."], "in_general": "Bands and any moments are made self-consistent in the hybrid from the ground state's magnetic order, with atoms held and without spin–orbit coupling. The less a crystal screens, the more exact exchange it needs. In our tests against 125 nonmagnetic solids' measured gaps, HSE06 was mostly nearer where PBE0 gave under 5 eV, which averaged 0.5 too wide. PBE0 was nearer above. Beyond 6.5 eV both fell short. The DFT code gives the levels and the moments, and our own scripts find the band edges among them."}, "notes": ["The DFT code calculated the crystal as relaxed in r²SCAN, with no atom moved, in r²SCANh, which has 10% exact exchange at every range, with the rest of exchange and correlation from r²SCAN."], "values": {"band_gap_by_r²SCANh_in_eV": 5.63}, "structure": {"cell": {"a": 5.46, "b": 7.935, "c": 7.137, "beta": 122.91}, "sites": [["Li", "2a", 0, 0.2395, 0], ["H", "2a", 0.0072, 0.392, 0.6063], ["H", "2a", 0.4996, 0.2269, 0.5605], ["H", "2a", 0.9039, 0.1485, 0.3317], ["Se", "2a", 0.33, 0.1008, 0.7752], ["Se", "2a", 0.6149, 0.3935, 0.2282], ["O", "2a", 0.0764, 0.0247, 0.5226], ["O", "2a", 0.171, 0.2724, 0.8038], ["O", "2a", 0.4164, 0.2904, 0.3009], ["O", "2a", 0.5792, 0.2045, 0.7204], ["O", "2a", 0.8094, 0.2291, 0.1973], ["O", "2a", 0.9015, 0.4801, 0.4811]], "relaxed_in": "r²SCAN", "starting_structure": "a measured one, of the deuterated compound, from the Crystallography Open Database"}, "notes_on_the_results": {"notes": ["Band gap (r²SCANh): 5.63 eV, indirect, from the zone-boundary point k = (0.5, 0, 0) to the zone-boundary point k = (0.5, 0.5, 0). The least direct gap is 5.72 eV, at a point near k = (0.5, 0.33, 0). r²SCAN's own gap is 4.80 eV, and its least direct gap is 4.89 eV. Here k is in the reciprocal axes of the conventional cell."]}, "run_times": {"this_calculation": ["r²SCANh single point with band energies (24 atoms, 24 k-points, bands at 5 k-points): 43 s on 16 vCPUs (Intel Xeon)."]}}